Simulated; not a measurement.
{"formula": "NiGaCrO4", "space_group": "Imma", "property": "magnetic ground state among collinear orders", "method": {"name": "r²SCAN+U (U = 2.4 eV on Ni and 1 eV on Cr)", "program": "dft", "known_error": "On oxides and halides with a U in our tests, it told rightly whether a magnet has a net moment or is an antiferromagnet in 158 of 184, missed measured ordered moments by 0.3 μB on average, and gave an order to 10 of 11 that really have none. Its competing phases and elements may have used one too. Put on one zero, their energies agreed within 0.13 meV per atom in nine of ten, but about one magnetic run in fifty ended in another state."}, "notes": ["The moments are spins alone, and a site's is that within a sphere whose radius is about 0.4 of its atom's shortest bond.", "A label such as O1 counts that element's sites, in the structure's order.", "In our tests on oxides, the gap in r²SCAN with a U missed measured ones by 0.5 eV on average, and was about as often too wide as too narrow."], "caution": "Some of these results are doubtful; see the notes after them.", "structure": {"cell": {"a": 5.81, "b": 5.868, "c": 8.302}, "sites": [["Ni", "4c", 0.25, 0.25, 0.25], ["Ga", "4e", 0, 0.25, 0.6323], ["Cr", "4a", 0, 0, 0], ["O", "8h", 0, 0.0069, 0.2386], ["O", "8i", 0.2362, 0.25, -0.0003]], "relaxed_in": "r²SCAN+U (U = 2.4 eV on Ni and 1 eV on Cr)", "starting_structure": "a calculated one from the Alexandria database"}, "values": {"magnetic_order": "antiferromagnetic", "kind_of_order_is_decided_in_this_method": true, "net_moment_μB_per_formula_unit": 0.0, "site_moments_μB": {"Ni": [1.68, -1.68], "Cr": [2.43, -2.43], "O1": [0.08, -0.08], "O2": [0.04, -0.04]}, "list_of_orders": [{"order": "the ground state's order (spins opposed in none of the Ni–Ni pairs at 2.90 Å, half of the Cr–Ni pairs at 2.93 Å and none of the Cr–Cr pairs at 5.05 Å)", "energy_meV_per_magnetic_atom": -11.8}, {"order": "spins opposed in all of the Ni–Ni pairs at 2.90 Å, half of the Cr–Ni pairs at 2.93 Å and none of the Cr–Cr pairs at 5.05 Å", "energy_meV_per_magnetic_atom": -9.3}, {"order": "spins opposed in none of the Ni–Ni pairs at 2.90 Å, half of the Cr–Ni pairs at 2.93 Å and all of the Cr–Cr pairs at 5.05 Å", "energy_meV_per_magnetic_atom": -8.2}, {"order": "Cr opposed to Ni (spins opposed in none of the Ni–Ni pairs at 2.90 Å, all of the Cr–Ni pairs at 2.93 Å and none of the Cr–Cr pairs at 5.05 Å)", "energy_meV_per_magnetic_atom": -1.3}, {"order": "parallel spins", "energy_meV_per_magnetic_atom": 0}]}, "ground_state": {"method": "r²SCAN+U", "program": "dft", "energy_above_hull_meV_per_atom": 5}, "notes_on_the_results": {"notes": ["By their coarse meshes of k-points, the list's energies can be several meV off.", "The crystal lies 5 meV per atom above another structure of this formula, one from OQMD in space group P4_122.", "Spins are parallel out to 2.90 Å, and opposed in half of the Cr–Ni pairs at 2.93 Å and in all of the Cr–Cr pairs at 2.93 Å. The spins form (010) layers 1.5 Å apart, two up and two down.", "This is the lowest state found from 12 collinear starts. The list's distances and energies, per Ni or Cr atom, are from rougher runs with fewer k-points, on the structure relaxed from parallel spins. With the two compared states relaxed and with the full k-points, this state lies 13.4 meV per Ni or Cr atom below parallel spins. The list leaves out further states, from −7.7 up."]}}